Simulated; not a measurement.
{"formula": "K3NaPd2F9", "space_group": "P-3m1", "property": "magnetic ordering temperature, exchange couplings and magnons", "method": {"name": "r²SCAN fit to collinear orders' energies, with a classical Monte Carlo", "program": "The DFT code and UppASD 6.0.2", "known_error": "On insulators in our tests, it came within a quarter of the measured ordering temperature for 8 of 17, and was mostly too high."}, "notes": ["These values belong to the calculated collinear order, which may well not be the real one, and another order would have others.", "The couplings are from the energies of collinear orders, with the relaxed crystal held. 13 runs were made, in cells of up to 30 atoms. The k-meshes have 45 to 100 points. The order's distortion, which is averaged out of the structure, is left out of these runs too. It lowers the calculated order, so the model can understate that order's stability and its ordering temperature.", "The Curie–Weiss temperature is much rougher than an ordering temperature, and can have the wrong sign where couplings compete.", "A coupling's neighbours are the number of such pairs that an atom of its first site has, on average.", "With the same couplings, quantum spins S would have mean-field and Curie–Weiss temperatures (S + 1)/S times as large as these classical ones.", "The remaining notes are on the crystal's structure and ground state.", "r²SCAN can choose the wrong magnetic order, or give one to a crystal that really has none."], "caution": "Some of these results are doubtful; see the notes after them.", "values": {"neel_temperature_K": null, "mean_field_temperature_K": null, "curie_weiss_temperature_K": -35, "model_keeps_the_order": null, "magnon_bandwidth_meV": null, "mean_spins_with_what_they_induce_μB": {"Pd": 1.5}, "chief_couplings": [{"pair": "Pd–Pd", "distance_Å": 4.19, "neighbours": 3, "spins": "67% opposed", "J_meV": 19.7}, {"pair": "Pd–Pd", "distance_Å": 5.97, "neighbours": 6, "spins": "67% opposed", "J_meV": -16.7}, {"pair": "Pd–Pd", "distance_Å": 7.3, "neighbours": 3, "spins": "parallel", "J_meV": 10.6}]}, "structure": {"cell": {"a": 5.969, "c": 7.308}, "sites": [["K", "1a", 0, 0, 0], ["K", "2d", "1/3", "2/3", 0.3517], ["Na", "1b", 0, 0, 0.5], ["Pd", "2d", "1/3", "2/3", 0.8365], ["F", "3e", 0.5, 0, 0], ["F", "6i", 0.1708, 0.8292, 0.6764]], "relaxed_in": "r²SCAN", "starting_structure": "a calculated one from the Alexandria database"}, "ground_state": {"method": "r²SCAN", "program": "dft", "energy_above_hull_meV_per_atom": 18, "magnetic_order": "antiferromagnetic"}, "notes_on_the_results": {"notes": ["They are fitted to E = −Σ J e·e over pairs of unit vectors, so a positive J favours parallel spins. There are 6 couplings, out to 8.5 Å, which take in those of longer bonds. Of the couplings, 3 are too small to tell from none, and taken as none. The fit misses the energies by 2.2 meV per spin, where those energies span 120 meV per spin. So large a misfit could hide weak couplings that matter, so the results are rough.", "All of one atom's couplings add up to: Pd +45.5 meV. In such a sum each counts as positive where it favours this order. In the model, parallel spins lie 27 meV per spin above this order, with the structure held.", "Cooled in UppASD, the model ends in a spiral or canted state, 2.3 meV per spin below this order. That gain is 9.2% of the cooled state's energy. In that state the Pd–Pd pairs at 5.97 Å that are parallel in this order have a mean cosine of −0.31, and the Pd–Pd pairs at 7.30 Å that are parallel in this order have a mean cosine of +0.13. The gain is under twice what the fit misses its own energies by, so it doesn't show which state is really lower.", "In a classical Monte Carlo (UppASD) the cooled state orders at 42 K, against 193 K in mean field. Since that state isn't the collinear order that was calculated, neither of its temperatures is given as a value. In one direction its order has next to no stiffness, since its layers or chains are hardly coupled or since couplings cancel, and a lone layer or chain of such spins never quite orders. So the Monte Carlo's figure is only an estimate: the temperature at which the order spreads across the finite sample that was simulated, or across one of its layers. Whether and where the real crystal orders would depend on its anisotropy and on quantum fluctuations, which are left out.", "The remaining notes are on the crystal's structure and ground state.", "In its magnetic order, a distortion strains the crystal by up to 1.8% and shifts atoms by up to 0.07 Å, which is averaged out in the structure that is given.", "Without a U, the gap in r²SCAN of a compound with moments on an open d shell can be several times too narrow."]}, "run_times": {"this_property": ["r²SCAN single point, 11 runs (30 atoms, spin-polarised): from 9 s (50 k-points) to 48 s (48 k-points) on 16 vCPUs (Intel Xeon), summing to 3.4 min.", "r²SCAN single point, 2 runs (15 atoms, 100 k-points, spin-polarised): 20 to 24 s each on 4 vCPUs (Intel Xeon).", "UppASD, classical Heisenberg Monte Carlo temperature scan with the model's ground state (4 spins and 24 couplings per cell, supercells of some thousands of spins): 69 s on 16 vCPUs (Intel Xeon).", "Together these used 76 vCPU-minutes."]}}